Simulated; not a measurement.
{"formula": "ScAl7N8", "space_group": "Cm", "property": "a dopant's or impurity's charge states, levels and formation energy", "of": {"defect": "Ta on Al's site", "site": ["Al", "2a", 0.5068, 0, 0.0055]}, "series": ["Guests on Al's site in ScAl7N8 (Cm)", "Ta on Al's site in different crystals"], "results": {"r²SCAN": {"method": {"name": "r²SCAN supercell at one k-point, searched from several starting structures in PBEsol, corrected for its size, and set against HSE06's band edges, with the energies of the states that are stable or nearly so from a larger supercell of 128 atoms", "program": "VASP 6.6.1 for the supercells and the alignment of the band edges, and our DFT code for the host's permittivities, gap in HSE06 and competing phases, with our own scripts for the search, the relaxations and the size correction", "known_error": "As it's run here, against 33 measured levels of 4d and 5d metals on a site (21 in Si or Ge), this method was 0.18 eV off on average, or 14% of the gap (35% at worst), and mostly too high, where guessing mid-gap is 26% off. Any that it didn't find in the gap (5) count as at its edge. That passed our mark. The tests of the method as it's run here weren't blind: the calculation, and our rules for which values count, were refined after results on those cases had been seen, though nothing was fitted to them. Formation energies were checked only for 8 interstitial 3d metals in Si, and were 0.43 eV (16%) from measured ones on average, and mostly too low.", "formation_energies": "They are VASP's, all lowered by 0.13 eV, which is our DFT code's difference from it on single points at a charge of +2, each with its own elements. That is because VASP's PAW files here are lighter."}, "values": {"host_band_gap_in_HSE06_eV": 5.35, "stable_charges": [2, 1, 0, -1, -2], "transition_levels": [{"charges": "+2/+1", "above_valence_band_eV": 3.36, "below_conduction_band_eV": 1.99}, {"charges": "+1/0", "above_valence_band_eV": 3.94, "below_conduction_band_eV": 1.41}, {"charges": "0/-1", "above_valence_band_eV": 4.71, "below_conduction_band_eV": 0.64}, {"charges": "-1/-2", "above_valence_band_eV": 5.34, "below_conduction_band_eV": 0.01}], "formation_energy_with_fermi_level_at_valence_band_top_eV": {"+2": -3.53, "+1": -0.17, "0": 3.77, "-1": 8.47, "-2": 13.81, "-3": 19.58}, "formation_energy_with_fermi_level_in_mid_gap_eV": 1.81, "growth_for_these_energies": {"favours_the_defect": "most", "chemical_potentials_from_elements_at_0_K_eV": {"Ta": -0.43, "Al": -0.35}, "in_equilibrium_with": ["the phases into which the crystal would decompose, in its place", "solid AlN from the Materials Project", "solid Sc₉TaN₁₀ from our own calculations", "solid ScN from the Materials Project"]}, "unpaired_electrons": {"+2": 0, "+1": 1, "0": null, "-1": null, "-2": 2}}, "bader_charges": {"method": "Bader's partition of r²SCAN's density in our DFT code, on VASP's structures and spins, in units of e. They are usually much smaller than formal charges.", "by_the_cell's_charge": {"+2": {"guest": 2.56, "atom_that_it_replaces": 2.5, "nearest_neighbours": [{"element": "N", "count": 4, "mean_charge": -2.09, "in_the_perfect_crystal": -2.42}]}, "+1": {"guest": 2.21, "atom_that_it_replaces": 2.5, "nearest_neighbours": [{"element": "N", "count": 4, "mean_charge": -2.17, "in_the_perfect_crystal": -2.42}]}, "0": {"guest": 1.84, "atom_that_it_replaces": 2.5, "nearest_neighbours": [{"element": "N", "count": 4, "mean_charge": -2.22, "in_the_perfect_crystal": -2.42}]}, "−1": {"guest": 1.45, "atom_that_it_replaces": 2.5, "nearest_neighbours": [{"element": "N", "count": 4, "mean_charge": -2.25, "in_the_perfect_crystal": -2.42}]}, "−2": {"guest": 0.98, "atom_that_it_replaces": 2.5, "nearest_neighbours": [{"element": "N", "count": 4, "mean_charge": -2.29, "in_the_perfect_crystal": -2.42}]}}}, "second_code": {"method": "Our DFT code repeated the stable states in r²SCAN as single points on VASP's structures and spins, with its own PAW files and its own energies of the elements. It then searched each for a lower electronic state, with the spin free and the atoms held. The structures, the band edges, any change in a larger supercell and any hydrogen-like estimate are taken from the first calculation, so those aren't checked.", "levels_above_valence_band": {"(+2/+1)": {"VASP_eV": 3.36, "dft_eV": 3.4, "difference_as_percent_of_the_gap": 0.8}, "(+1/0)": {"VASP_eV": 3.94, "dft_eV": 3.96, "difference_as_percent_of_the_gap": 0.4}, "(0/−1)": {"VASP_eV": 4.71, "dft_eV": 4.69, "difference_as_percent_of_the_gap": -0.3}, "(−1/−2)": {"VASP_eV": 5.34, "dft_eV": 5.36, "difference_as_percent_of_the_gap": 0.4}}, "formation_energy_from_the_elements_in_mid_gap": {"VASP_eV": 1.87, "dft_eV": 1.74, "difference_as_percent": -6.9}, "search_by_charge": {"+2": "It found no state more than 0.05 eV lower.", "+1": "It found no state more than 0.05 eV lower.", "0": "It found no state more than 0.05 eV lower.", "−1": "It found no state more than 0.05 eV lower.", "−2": "It found no state more than 0.05 eV lower."}}, "g0w0": {"method": "Our DFT code ran G₀W₀ from r²SCAN, without spin–orbit coupling, on the host's own cell, with a k-mesh of 3×3×3, and on the defect's closed shells, with the supercell's 64 sites and one k-point. A closed shell's quasiparticle gives the level with the atoms held, and our own code corrects that for the cell's size, taking its charge as a point. VASP's energy of the relaxation that follows is added where an electron leaves, and subtracted where one arrives. A level that takes several electrons at once is the mean of its steps. These levels weren't converged in the cell's size or checked against measurements, and a d or f level can depend strongly on the functional from which G₀W₀ starts.", "host's_gap_eV": 5.98, "levels": {"(+2/+1)": {"r²SCAN's_level_as_percent_of_HSE06's_gap": 63, "G₀W₀'s_level_above_its_valence_band_eV": 3.53, "as_percent_of_its_gap": 59, "steps": [{"from_charge": 2, "to_charge": 1, "G₀W₀'s_level_with_the_atoms_held_eV": 4.33, "r²SCAN's_relaxation_energy_eV": 0.76, "change_in_a_larger_supercell_eV": -0.05}]}}}}, "HSE06": {"method": {"name": "HSE06 supercell at one k-point, with the atoms relaxed from where r²SCAN left them after a search in PBEsol, and also from where the other hybrid did, and corrected for its size, with r²SCAN's changes of energy in a larger supercell of 128 atoms", "program": "Our DFT code, after the semilocal runs in VASP 6.6.1, with our own scripts for the search, the relaxations and the size correction", "known_error": "As it's run here, against 33 measured levels of 4d and 5d metals on a site (21 in Si or Ge), this method was 0.12 eV off on average, or 10% of the gap (32% at worst), and mostly too high, where guessing mid-gap is 26% off. Any that it didn't find in the gap (6) count as at its edge. That passed our mark. The tests of the method as it's run here weren't blind: the calculation, and our rules for which values count, were refined after results on those cases had been seen, though nothing was fitted to them."}, "values": {"host_band_gap_eV": 5.35, "stable_charges": [2, 1, 0, -1, -2], "transition_levels": [{"charges": "+2/+1", "above_valence_band_eV": 3.28, "below_conduction_band_eV": 2.06}, {"charges": "+1/0", "above_valence_band_eV": 3.93, "below_conduction_band_eV": 1.42}, {"charges": "0/-1", "above_valence_band_eV": 4.67, "below_conduction_band_eV": 0.68}, {"charges": "-1/-2", "above_valence_band_eV": 5.33, "below_conduction_band_eV": 0.02}], "capture_of_a_carrier": {"charge_before": 1, "captures": "hole", "zero_phonon_line_eV": 3.28, "relaxation_energy_eV": 0.8, "mean_phonon_energy_meV": 82, "huang_rhys_factor": 9.8, "classical_barrier_to_nonradiative_capture_eV": 1.94, "emission_peak_if_radiative_eV": 2.49, "emission_width_at_300_K_eV": 0.63}}}, "DD-RSH-CAM": {"method": {"name": "DD-RSH-CAM supercell at one k-point, with the atoms relaxed from where r²SCAN left them after a search in PBEsol, and corrected for its size, with r²SCAN's changes of energy in a larger supercell of 128 atoms", "program": "Our DFT code, after the semilocal runs in VASP 6.6.1, with our own scripts for the search, the relaxations and the size correction", "known_error": "As it's run here, against 31 measured levels of 4d and 5d metals on a site (21 in Si or Ge), this method was 0.17 eV off on average, or 13% of the gap (32% at worst), and mostly too high, where guessing mid-gap is 25% off. Any that it didn't find in the gap (6) count as at its edge. That passed our mark. It gave no value for 2 more. The tests of the method as it's run here weren't blind: the calculation, and our rules for which values count, were refined after results on those cases had been seen, though nothing was fitted to them."}, "values": {"host_band_gap_eV": 6.0, "stable_charges": [2, 1, 0, -1, -2], "transition_levels": [{"charges": "+2/+1", "above_valence_band_eV": 3.75, "below_conduction_band_eV": 2.25}, {"charges": "+1/0", "above_valence_band_eV": 4.47, "below_conduction_band_eV": 1.53}, {"charges": "0/-1", "above_valence_band_eV": 5.2, "below_conduction_band_eV": 0.81}, {"charges": "-1/-2", "above_valence_band_eV": 5.9, "below_conduction_band_eV": 0.1}], "capture_of_a_carrier": {"charge_before": 1, "captures": "hole", "zero_phonon_line_eV": 3.75, "relaxation_energy_eV": 0.84, "mean_phonon_energy_meV": 83, "huang_rhys_factor": 10.1, "classical_barrier_to_nonradiative_capture_eV": 2.54, "emission_peak_if_radiative_eV": 2.91, "emission_width_at_300_K_eV": 0.65}}}}, "formation_energy_from_the_elements_in_mid_gap": {"about": "The guest comes from its element at 0 K, and any atom that it replaces returns to its own, so no compound limits their chemical potentials. The Fermi level is in the middle of HSE06's gap, and each method has its own lowest charge there. The elements have r²SCAN's structures and magnetic orders in each method, but for weak moments and moves worth under 0.05 eV, and any change that r²SCAN found in a larger supercell is added in each. Unless it's noted otherwise, the r²SCAN and rev-vdW-DF2 values are VASP's, shifted by our DFT code's difference from it on single points in r²SCAN. The HSE06 value comes from the same code and supercells as its levels, with no dispersion forces. The rev-vdW-DF2 value comes from single points in VASP on r²SCAN's structures and spins, at each charge within 0.5 eV of the lowest in r²SCAN. HSE06's and rev-vdW-DF2's formation energies haven't been checked against measurements. HSE06's value rests on elemental Ta, and a hybrid is poorly suited to a metal with partly filled d bands.", "r²SCAN": {"program": "VASP, shifted towards our DFT code", "charge": 2, "energy_eV": 1.74}, "HSE06": {"program": "our DFT code", "charge": 2, "energy_eV": 1.8, "by_charge_with_fermi_level_at_valence_band_top_eV": {"+2": -3.55, "+1": -0.27, "0": 3.66, "−1": 8.33, "−2": 13.65}}, "rev-vdW-DF2": {"program": "VASP, shifted towards our DFT code", "charge": 2, "energy_eV": 2.01}, "agreement": {"on_the_sign": "they agree", "spread_eV": 0.27, "spread_as_percent_of_the_mean_size": 15}}, "explaining_quantities": {"about": "These are for the first supercell, and the charges that came out stable, except those whose energy is only an estimate. Each functional relaxes from the last one's structure, and stops once it's predicted to gain under 8 meV more (16 in r²SCAN, after its first step), so distances may be a few hundredths of an Å off its own minimum, or still the last one's. One k-point can split bonds that should be equal, by as much as 6% for a soft centre in a narrow gap, and so a splitting of that size doesn't show a real distortion. A guest's move off its site may be false too. Orbitals are Kohn–Sham ones at the supercell's one k-point, which misses the band edges, and count from that functional's own valence-band top with no correction for the cell's charge, so they aren't transition levels. The nearest atoms needn't all be bonded.", "host_band_edges_on_r²SCAN's_structure_with_the_mean_potentials_aligned": {"r²SCAN": {"valence_band_top_eV": 0.0, "conduction_band_bottom_eV": 4.67}, "HSE06": {"valence_band_top_eV": -0.62, "conduction_band_bottom_eV": 4.72}}, "host_static_permittivity_in_r²SCAN_principal_values": [8.4, 8.5, 10.1], "r²SCAN": {"moments_and_shares": "within VASP's atomic spheres", "nearest_atoms_of_the_replaced_atom_Å": {"N": [1.87, 1.87, 1.93, 1.95]}, "by_charge": {"+2": {"no_atom_moved_in_this_functional": true, "nearest_atoms_Å": {"N": [1.92, 1.92, 1.98, 1.98]}, "guest_off_its_site_Å": 0.08, "largest_move_of_a_host_atom_Å": 0.14, "the_cell's_moment_μB": 0, "highest_filled_orbital": {"eV": -0.17, "percent_on_the_guest": 0}, "lowest_empty_orbital": {"eV": 3.72, "percent_on_the_guest": 73}}, "+1": {"nearest_atoms_Å": {"N": [2.0, 2.0, 2.0, 2.16]}, "guest_off_its_site_Å": 0.22, "largest_move_of_a_host_atom_Å": 0.19, "the_cell's_moment_μB": 1, "moment_on_the_guest_μB": 0.61, "highest_filled_orbital": {"eV": 3.06, "percent_on_the_guest": 73}, "lowest_empty_orbital": {"eV": 3.92, "percent_on_the_guest": 64}}, "0": {"is_settled": false, "nearest_atoms_Å": {"N": [2.01, 2.02, 2.12, 2.15]}, "guest_off_its_site_Å": 0.27, "largest_move_of_a_host_atom_Å": 0.27, "the_cell's_moment_μB": 2, "moment_on_the_guest_μB": 0.83, "highest_filled_orbital": {"eV": 2.98, "percent_on_the_guest": 68}, "lowest_empty_orbital": {"eV": 4.12, "percent_on_the_guest": 65}}, "-1": {"is_settled": false, "nearest_atoms_Å": {"N": [1.95, 2.13, 2.18, 2.18]}, "guest_off_its_site_Å": 0.25, "largest_move_of_a_host_atom_Å": 0.24, "the_cell's_moment_μB": 1, "moment_on_the_guest_μB": 0.46, "highest_filled_orbital": {"eV": 3.38, "percent_on_the_guest": 63}, "lowest_empty_orbital": {"eV": 4.38, "percent_on_the_guest": 46}}, "-2": {"nearest_atoms_Å": {"N": [1.95, 2.23, 2.24, 2.26]}, "guest_off_its_site_Å": 0.37, "largest_move_of_a_host_atom_Å": 0.35, "the_cell's_moment_μB": 2, "moment_on_the_guest_μB": 0.76, "highest_filled_orbital": {"eV": 3.29, "percent_on_the_guest": 58}, "lowest_empty_orbital": {"eV": 4.42, "percent_on_the_guest": 50}}}}, "HSE06": {"moments_and_shares": "Hirshfeld's and Voronoi's, in our DFT code", "nearest_atoms_of_the_replaced_atom_Å": {"N": [1.88, 1.88, 1.93, 1.96]}, "by_charge": {"+2": {"nearest_atoms_Å": {"N": [1.91, 1.91, 1.97, 1.98]}, "guest_off_its_site_Å": 0.08, "largest_move_of_a_host_atom_Å": 0.13, "the_cell's_moment_μB": 0, "highest_filled_orbital": {"eV": -0.21, "percent_on_the_guest": 0}, "lowest_empty_orbital": {"eV": 4.7, "percent_on_the_guest": 45}}, "+1": {"nearest_atoms_Å": {"N": [1.98, 1.99, 1.99, 2.15]}, "guest_off_its_site_Å": 0.23, "largest_move_of_a_host_atom_Å": 0.17, "the_cell's_moment_μB": 1, "moment_on_the_guest_μB": 0.65, "highest_filled_orbital": {"eV": 3.21, "percent_on_the_guest": 54}, "lowest_empty_orbital": {"eV": 4.93, "percent_on_the_guest": 42}}, "0": {"nearest_atoms_Å": {"N": [2.0, 2.0, 2.1, 2.13]}, "guest_off_its_site_Å": 0.26, "largest_move_of_a_host_atom_Å": 0.25, "the_cell's_moment_μB": 2, "moment_on_the_guest_μB": 0.99, "highest_filled_orbital": {"eV": 3.24, "percent_on_the_guest": 44}, "lowest_empty_orbital": {"eV": 5.12, "percent_on_the_guest": 39}}, "-1": {"nearest_atoms_Å": {"N": [1.95, 2.12, 2.15, 2.16]}, "guest_off_its_site_Å": 0.22, "largest_move_of_a_host_atom_Å": 0.23, "the_cell's_moment_μB": 1, "moment_on_the_guest_μB": 0.58, "highest_filled_orbital": {"eV": 3.67, "percent_on_the_guest": 49}, "lowest_empty_orbital": {"eV": 5.29, "percent_on_the_guest": 34}}, "-2": {"nearest_atoms_Å": {"N": [1.93, 2.23, 2.23, 2.26]}, "guest_off_its_site_Å": 0.38, "largest_move_of_a_host_atom_Å": 0.34, "the_cell's_moment_μB": 2, "moment_on_the_guest_μB": 0.96, "highest_filled_orbital": {"eV": 3.59, "percent_on_the_guest": 37}, "lowest_empty_orbital": {"eV": 5.38, "percent_on_the_guest": 29}}}}, "DD-RSH-CAM": {"moments_and_shares": "Hirshfeld's and Voronoi's, in our DFT code", "nearest_atoms_of_the_replaced_atom_Å": {"N": [1.87, 1.87, 1.94, 1.96]}, "by_charge": {"+2": {"nearest_atoms_Å": {"N": [1.91, 1.92, 1.97, 1.97]}, "guest_off_its_site_Å": 0.08, "largest_move_of_a_host_atom_Å": 0.13, "the_cell's_moment_μB": 0, "highest_filled_orbital": {"eV": -0.23, "percent_on_the_guest": 0}, "lowest_empty_orbital": {"eV": 5.58, "percent_on_the_guest": 45}}, "+1": {"nearest_atoms_Å": {"N": [1.98, 1.99, 1.99, 2.15]}, "guest_off_its_site_Å": 0.23, "largest_move_of_a_host_atom_Å": 0.17, "the_cell's_moment_μB": 1, "moment_on_the_guest_μB": 0.67, "highest_filled_orbital": {"eV": 3.22, "percent_on_the_guest": 55}, "lowest_empty_orbital": {"eV": 5.86, "percent_on_the_guest": 42}}, "0": {"nearest_atoms_Å": {"N": [2.0, 2.01, 2.11, 2.14]}, "guest_off_its_site_Å": 0.25, "largest_move_of_a_host_atom_Å": 0.24, "the_cell's_moment_μB": 2, "moment_on_the_guest_μB": 1.03, "highest_filled_orbital": {"eV": 3.36, "percent_on_the_guest": 34}, "lowest_empty_orbital": {"eV": 6.04, "percent_on_the_guest": 39}}, "-1": {"nearest_atoms_Å": {"N": [2.07, 2.11, 2.11, 2.12]}, "guest_off_its_site_Å": 0.14, "largest_move_of_a_host_atom_Å": 0.26, "the_cell's_moment_μB": 3, "moment_on_the_guest_μB": 1.46, "highest_filled_orbital": {"eV": 3.9, "percent_on_the_guest": 32}, "lowest_empty_orbital": {"eV": 6.06, "percent_on_the_guest": 39}}, "-2": {"nearest_atoms_Å": {"N": [1.93, 2.25, 2.25, 2.28]}, "guest_off_its_site_Å": 0.38, "largest_move_of_a_host_atom_Å": 0.35, "the_cell's_moment_μB": 2, "moment_on_the_guest_μB": 1.02, "highest_filled_orbital": {"eV": 3.81, "percent_on_the_guest": 37}, "lowest_empty_orbital": {"eV": 6.27, "percent_on_the_guest": 29}}}}}, "structure": {"host": {"relaxed_in": "r²SCAN", "relaxed_by": "our DFT code", "cell": {"a": 10.037, "b": 6.322, "c": 7.426, "beta": 132.42}, "sites": [["Sc", "2a", 0, 0, 0], ["Al", "2a", 0.0914, 0, 0.6677], ["Al", "2a", 0.5068, 0, 0.0055], ["Al", "2a", 0.5827, 0, 0.6645], ["Al", "4b", 0.2545, 0.253, 0.5017], ["Al", "4b", 0.3413, 0.2476, 0.1728], ["N", "2a", 0.2063, 0, 1.0004], ["N", "2a", 0.2828, 0, 0.6684], ["N", "2a", 0.7005, 0, 0.0034], ["N", "2a", 0.7621, 0, 0.6476], ["N", "4b", 0.0329, 0.2643, 0.1804], ["N", "4b", 0.4455, 0.2523, 0.5034]], "starting_structure": "an ordered model of a disordered alloy, made by putting other elements into a structure from the Materials Project or the Crystallography Open Database and relaxing it with the learned potential PET-OMat"}, "defect_in_r²SCAN": {"supercell_vectors_Å": [[-5.012, 6.322, 5.48], [5.012, 6.322, -5.48], [-5.026, 6.322, -5.484]], "the_16_nearest_atoms_from_the_guest_by_charge_Å": {"+2": [["N", -0.55, 1.53, 1.02], ["N", -0.55, -1.53, 1.02], ["N", 1.98, 0.0, 0.01], ["N", -0.5, 0.0, -1.92], ["N", -2.77, 0.0, -0.02], ["Al", -2.44, 0.0, -1.9], ["Al", -2.48, -1.61, 0.96], ["Al", -2.48, 1.61, 0.95], ["Al", 2.58, 0.0, -1.9], ["Sc", 0.05, -3.22, -0.02], ["Sc", 0.04, 3.22, -0.02], ["Al", 0.1, 1.58, 2.81], ["Al", 0.1, -1.58, 2.81], ["Al", 2.63, -1.63, 0.96], ["Al", 2.63, 1.63, 0.96], ["Al", 0.09, -1.65, -2.8]], "+1": [["N", -0.38, 0.0, -1.96], ["N", -0.46, -1.58, 1.13], ["N", -0.45, 1.59, 1.13], ["N", 2.16, 0.01, 0.05], ["N", -2.61, 0.0, 0.03], ["Al", -2.31, 0.0, -1.86], ["Al", -2.33, 1.63, 1.03], ["Al", -2.33, -1.62, 1.03], ["Sc", 0.2, -3.19, 0.05], ["Sc", 0.19, 3.2, 0.05], ["Al", 0.23, -1.65, -2.75], ["Al", 0.23, 1.66, -2.75], ["Al", 2.71, 0.0, -1.81], ["Al", 0.24, -1.58, 2.87], ["Al", 0.24, 1.59, 2.86], ["Al", 2.74, -1.58, 0.99]], "0, not settled": [["N", -0.54, -1.41, 1.33], ["N", -0.44, 0.24, -1.96], ["N", -0.48, 1.7, 1.17], ["N", 2.14, 0.18, 0.1], ["N", -2.67, 0.16, 0.08], ["Sc", 0.12, -2.9, 0.06], ["Al", -2.34, 0.17, -1.81], ["Al", -2.37, -1.45, 1.1], ["Al", 0.17, -1.48, -2.62], ["Al", -2.34, 1.76, 1.08], ["Al", 2.66, 0.17, -1.76], ["Al", 2.69, -1.42, 1.04], ["Al", 0.18, 1.85, -2.7], ["Al", 0.19, -1.41, 2.99], ["Sc", 0.13, 3.34, 0.12], ["Al", 2.7, 1.76, 1.05]], "-1, not settled": [["N", -0.68, 0.0, -1.83], ["N", 2.13, 0.0, 0.17], ["N", -0.8, -1.46, 1.4], ["N", -0.8, 1.46, 1.4], ["Sc", -0.08, -2.97, 0.22], ["Sc", -0.08, 2.97, 0.22], ["Al", -0.04, -1.68, -2.53], ["Al", -0.04, 1.68, -2.53], ["Al", 2.51, 0.0, -1.71], ["N", -3.05, 0.0, 0.19], ["Al", -2.61, 0.0, -1.66], ["Al", 2.49, -1.61, 1.15], ["Al", 2.49, 1.62, 1.15], ["Al", -2.62, -1.55, 1.21], ["Al", -2.62, 1.56, 1.21], ["Al", -0.07, -1.55, 3.05]], "-2": [["N", -0.85, 0.0, -1.75], ["N", -0.8, -1.49, 1.46], ["N", -0.8, 1.49, 1.46], ["N", 2.22, 0.0, 0.4], ["Al", 2.38, 0.0, -1.53], ["Al", -0.04, -1.65, -2.37], ["Al", -0.04, 1.65, -2.37], ["Sc", -0.08, -2.98, 0.3], ["Sc", -0.08, 2.98, 0.3], ["Al", -2.71, 0.0, -1.53], ["N", -3.15, 0.0, 0.31], ["Al", 2.5, -1.62, 1.29], ["Al", 2.5, 1.62, 1.3], ["Al", -2.63, 1.54, 1.3], ["Al", -2.63, -1.54, 1.3], ["Al", -0.09, -1.55, 3.13]]}}}, "notes": {"on all the methods": ["Charges from +2 to −4 were calculated, in a supercell of 64 atoms whose images lie 9.8 Å apart. There, at one mean-value k-point, away from Γ, VASP relaxed 188 defect structures with PBEsol, and then, with r²SCAN, the best at each charge that the defect held. A relaxation stops, often at its first step in the second functional, once it is predicted to gain under 4 meV more in the first or 8 meV in the second (16 after its first step), and that gain is counted. One that runs out of steps may have up to 50 meV left. The size correction (after Kumagai and Oba) uses a static permittivity of 8.4 to 10.1 by axis. Of the structures in PBEsol, 48 began from random distortions on the reported site, at charges of +2, +1, 0, −1, −2 and −3. Where PBEsol left other forms near the best there, the lowest few were relaxed in r²SCAN too. Last, seven in PBEsol began from the best structure of a nearby charge. That stage found no clearly lower state that is counted. Since the first supercell's size can decide between close structures, four more of them, at charges of −1, −2 and −3, were relaxed in r²SCAN in a larger one too. No clearly lower state came of that. Each of three sites of Al had its own search through the charges. The numbers here are for the site Al2, on which the defect costs least in r²SCAN, to within 0.05 eV, at a charge of 0. Of the five sites that Al has, only three were calculated.", "The levels on the other sites are only for information, and are from r²SCAN's energies in the first supercell, counted from HSE06's valence-band top. On Al4 it costs 0.09 eV more in mid-gap, and has (+2/+1) at 3.45 eV; (+1/0) at 3.95 eV; (0/−1) at 4.70 eV. On Al1 it costs 0.08 eV more in mid-gap, and has (+2/+1) at 3.49 eV; (+1/0) at 3.86 eV; (0/−1) at 4.93 eV.", "Only the nearest neighbours are listed, so longer bonds may be left out.", "An element's sites are numbered in the order in which the structure lists them.", "Every value leaves out spin–orbit coupling, which in r²SCAN hardly changes the host's gap. It is strong in the 5d shell of Ta, so any level or spin that involves that shell is less sure.", "The host was relaxed with its symmetry kept. On a coarser k-mesh that both codes took, VASP's gap with the supercell's PAW files differs from our DFT code's in HSE06 by −0.011 eV (−0.2%), and in DD-RSH-CAM by −0.051 eV (−0.8%). The conduction-band bottom is set by our DFT code's gap, so depths below it from VASP's cells would change by as much against VASP's own.", "DD-RSH-CAM's share of exact exchange comes from the electronic permittivity in r²SCAN, and wasn't made self-consistent. Fitted to the screening in the random-phase approximation on r²SCAN's bands, its inverse range is 1.42 Å⁻¹.", "The search can still miss a lower structure. In 91 settled defects of a random sample, twelve further random starting structures at each charge that they held lowered the least energy at some Fermi level by over 0.1 eV in 11, in r²SCAN's first supercell. The median of those falls was 0.4 eV (17% of the gap), and the largest 1.9 eV. Counting unstable charges too, 27 of 424 states fell by over 0.1 eV. This record's values include no such further random structures.", "To scale any error here, 0.1 eV is 1.9% of this crystal's gap in HSE06. The tests and other runs of ours that the methods' notes cite mostly used earlier builds of the programs."], "on r²SCAN": ["Aligned by the mean electrostatic potential, HSE06's valence-band top lies 0.62 eV below r²SCAN's, and its conduction-band bottom 0.05 eV above r²SCAN's, whose gap is 4.67 eV with the supercell's settings. Unless it is said below, a deep level stays put while those edges move, so its depth changes by that edge's shift.", "With r²SCAN, VASP also relaxed the states that are stable or nearly so in a larger supercell, of 128 atoms whose images lie 11.9 Å apart, and corrected them likewise. That changed their energies by −0.07 eV at +2, −0.11 eV at +1, −0.06 eV at 0, +0.06 eV at −1, +0.32 eV at −2 and +0.54 eV at −3. The results include those changes, while the structures and the relaxation that follows a capture are the first cell's. Any other charge takes the change of the nearest one that was repeated. Counting from the valence-band top, the first cell alone gave (+2/+1) at 3.40 eV; (+1/0) at 3.88 eV; (0/−1) at 4.59 eV; (−1/−2) at 5.08 eV. A still larger cell might move (0/−1) and (−1/−2) by up to as much again, either way.", "At a charge of +2, it has 4 N at 1.92 to 1.98 Å, where Al had 4 N at 1.87 to 1.95 Å. At a charge of +1, with one unpaired electron and 82% of the atoms' spin on one Ta, it has 4 N at 2.00 to 2.16 Å, where Al had 4 N at 1.87 to 1.95 Å. At a charge of 0, with two unpaired electrons and 64% of the atoms' spin on one Ta, it has 4 N at 2.01 to 2.15 Å, where Al had 4 N at 1.87 to 1.95 Å, and lies 0.3 Å off the site. At a charge of −1, with one unpaired electron and 69% of the atoms' spin on one Ta, it has 4 N at 1.95 to 2.18 Å, where Al had 4 N at 1.87 to 1.95 Å, and lies 0.3 Å off the site. At a charge of −2, with two unpaired electrons and 65% of the atoms' spin on one Ta, it has 4 N at 1.95 to 2.26 Å, where Al had 4 N at 1.87 to 1.95 Å, and lies 0.4 Å off the site.", "These energies put the crystal 84 meV per atom above its competing phases of other formulas, so it is taken as level with them, which narrows the chemical potentials' range or fixes them.", "Of that relaxation, 0.22 eV is the correction for the cell's size, mostly for the ions' polarisation beyond it. The motion and its forces are only those within the cell. By the forces that set off that motion, the phonons' mean energy is 82 meV, and so the Huang–Rhys factor is 9.6. That makes the band 0.60 eV wide at half its height in the cold, and 0.62 eV at 300 K. The two states' parabolas cross 2.1 eV up, which is the classical barrier to capture without light. Any error in HSE06's gap passes into these energies. Stiff modes rule the phonons' mean energy, so the Huang–Rhys factor is a lower bound. This isn't the light of a transition within Ta's own d or f shells, which wasn't calculated. The hole is taken from its band's edge, though by this method it first traps itself in this crystal, by 0.40 eV, which would lower the zero-phonon line by as much. In our tests of an earlier version of this method in GaN, emission peaks were 0.15 to 0.9 eV too low, or 4 to 26% of its gap.", "Where Ta has a partly filled d or f shell, its levels are less sure, since r²SCAN misplaces such a shell. The spin isn't settled, since in the first supercell, with no unpaired electrons the charge of 0 lies only about 0.03 eV higher than with two; and with three unpaired electrons the charge of −1 lies only about 0.01 eV higher than with one. That near the conduction-band bottom, and at so high a charge, (−1/−2) may not lie in the gap at all, given the error of the correction for the cell's size.", "With the Fermi level at the valence-band top, the formation energy is 25.66 eV at a charge of −4. By these runs that charge is never stable, and in a larger cell the defect may not keep it.", "N₂ is taken as no richer than at 1000 K and 1 bar, and all else is at 0 K. With the Fermi level less than 1.77 eV above the valence-band top its energy is below zero, so it would form until it had pushed the Fermi level back. No growth is in equilibrium with so unstable a crystal. ", "At a charge of −3, where it isn't stable, the last carriers may be the band's own, which only so small a cell holds near the defect. The size correction reaches 1.6 eV in the first supercell, so the energy at a charge of −3 is less sure. The level (−1/−2) lies inside r²SCAN's own conduction band, and would leave the gap if it moved with that edge to HSE06's. HSE06 often makes so wide a gap too narrow, by a few tenths of an eV or, in the widest, by over 2 eV, so levels may lie further from one edge or both than is given, and one just inside the true gap may be missed. The edges' error also passes into the formation energies of charged states, and of those with a shallow or localised carrier.", "The chemical potentials rest on energies at 0 K in r²SCAN, by our DFT code, of the elements, the host and any competing phases, each relaxed within its symmetry and searched for lower magnetic states in small cells. Those phases were picked from lists of known and predicted crystals by earlier calculations and learned potentials' estimates, so one may have been missed. Unmeasured cells that seem to be only the host with a little of the guest weren't counted.", "The formation energy depends only on the difference between the two chemical potentials, and other pairs may give the same.", "The potentials depend on a compound of which our lists have no measured structure. If it isn't really so stable, the defect would usually cost less."], "on HSE06": ["Our DFT code then relaxed the perfect cell and twelve of the defect's structures in HSE06, on the same lattice. The perfect cell's atoms moved by up to 0.01 Å, which gained 0.01 eV, and the defect's structures were given the same moves beforehand. The valence-band top and the gap of 5.35 eV are HSE06's by our DFT code for the crystal's own cell, whose atoms were relaxed likewise, but on a k-mesh and with its symmetry kept. That hardly changed the gap.", "At each structure's end our DFT code searched for a lower electronic state, with the net spin free. The atoms were held in that search, so it can miss a state that is lower only once they have moved. For the states that count it found none more than 0.03 eV lower.", "At a charge of −1 the defect was also relaxed from the structure and spin that it has in DD-RSH-CAM, which gave no clearly lower state that it holds tightly.", "With r²SCAN, VASP also relaxed the states that are stable or nearly so in a larger supercell, of 128 atoms whose images lie 11.9 Å apart, and corrected them likewise. That changed their energies by −0.07 eV at +2, −0.11 eV at +1, −0.06 eV at 0, +0.06 eV at −1, +0.32 eV at −2 and +0.54 eV at −3. HSE06 wasn't run in that cell, and its energies at those charges are given the same changes. A still larger cell might move a level by up to as much again, either way. Any other charge takes the change of the nearest one that was repeated.", "As the Fermi level rises through the gap, the defect's charge goes from +2 to +1, then 0, then −1, then −2. (+2/+1) lies 3.28 eV above the valence-band top and 2.06 eV below the conduction-band bottom. (+1/0) lies 3.93 eV above the valence-band top and 1.42 eV below the conduction-band bottom. (0/−1) lies 4.67 eV above the valence-band top and 0.68 eV below the conduction-band bottom. (−1/−2) lies 5.33 eV above the valence-band top and 0.02 eV below the conduction-band bottom.", "At a charge of +2, it has 4 N at 1.91 to 1.98 Å, where Al had 4 N at 1.88 to 1.95 Å. At a charge of +1, with one unpaired electron and 65% of the atoms' spin on one Ta, it has 4 N at 1.98 to 2.15 Å, where Al had 4 N at 1.88 to 1.95 Å. At a charge of 0, with two unpaired electrons and 50% of the atoms' spin on one Ta, it has 4 N at 2.00 to 2.13 Å, where Al had 4 N at 1.88 to 1.95 Å, and lies 0.3 Å off the site. At a charge of −1, with one unpaired electron and 46% of the atoms' spin on one Ta, it has 4 N at 1.95 to 2.16 Å, where Al had 4 N at 1.88 to 1.95 Å. At a charge of −2, with two unpaired electrons and 48% of the atoms' spin on one Ta, it has 4 N at 1.93 to 2.26 Å, where Al had 4 N at 1.88 to 1.95 Å, and lies 0.4 Å off the site.", "The defect's own relaxation in HSE06 gained 0.01 eV at +2, 0.02 eV at +1, 0.02 eV at 0, 0.02 eV at −1, 0.00 eV at −2, 0.00 eV at −3 and 0.01 eV at −4.", "At a charge of +1 the defect can capture a hole from the valence-band top, which frees 3.28 eV. The atoms then move, by 2.1 amu^½ Å in mass-weighted distance, and give 0.80 eV to phonons, so the emission peaks at 2.49 eV. Of that relaxation, 0.25 eV is the correction for the cell's size, mostly for the ions' polarisation beyond it. The motion and its forces are only those within the cell. By the forces that set off that motion, the phonons' mean energy is 82 meV, and so the Huang–Rhys factor is 9.8. That makes the band 0.60 eV wide at half its height in the cold, and 0.63 eV at 300 K. The two states' parabolas cross 1.9 eV up, which is the classical barrier to capture without light. Any error in HSE06's gap passes into these energies. Stiff modes rule the phonons' mean energy, so the Huang–Rhys factor is a lower bound. This isn't the light of a transition within Ta's own d or f shells, which wasn't calculated. This hybrid's light, as it's calculated here, wasn't checked against measurement.", "Where Ta has a partly filled d or f shell, its levels are less sure, since its starting structures and spins come from semilocal functionals, and a hybrid too can misplace such a shell. That near the conduction-band bottom, and at so high a charge, (−1/−2) may not lie in the gap at all, given the error of the correction for the cell's size.", "HSE06 often makes so wide a gap too narrow, by a few tenths of an eV or, in the widest, by over 2 eV, so levels may lie further from one edge or both than is given, and one just inside the true gap may be missed."], "on DD-RSH-CAM": ["Our DFT code then relaxed the perfect cell and twelve of the defect's structures in DD-RSH-CAM, on the same lattice. The perfect cell's atoms moved by up to 0.01 Å, which gained 0.01 eV, and the defect's structures were given the same moves beforehand. The valence-band top and the gap of 6.00 eV are DD-RSH-CAM's by our DFT code for the crystal's own cell, whose atoms were relaxed likewise, but on a k-mesh and with its symmetry kept. That hardly changed the gap. DD-RSH-CAM's share of exact exchange falls from 100% at short range to 22% at long range, which is the inverse of the crystal's electronic permittivity, and is half way between at 0.3 Å.", "At each structure's end our DFT code searched for a lower electronic state, with the net spin free. The atoms were held in that search, so it can miss a state that is lower only once they have moved. For the states that count it found none more than 0.03 eV lower.", "With r²SCAN, VASP also relaxed the states that are stable or nearly so in a larger supercell, of 128 atoms whose images lie 11.9 Å apart, and corrected them likewise. That changed their energies by −0.07 eV at +2, −0.11 eV at +1, −0.06 eV at 0, +0.06 eV at −1, +0.32 eV at −2 and +0.54 eV at −3. DD-RSH-CAM wasn't run in that cell, and its energies at those charges are given the same changes. A still larger cell might move a level by up to as much again, either way. Any other charge takes the change of the nearest one that was repeated.", "As the Fermi level rises through the gap, the defect's charge goes from +2 to +1, then 0, then −1, then −2. (+2/+1) lies 3.75 eV above the valence-band top and 2.25 eV below the conduction-band bottom. (+1/0) lies 4.47 eV above the valence-band top and 1.53 eV below the conduction-band bottom. (0/−1) lies 5.20 eV above the valence-band top and 0.81 eV below the conduction-band bottom. (−1/−2) lies 5.90 eV above the valence-band top and 0.10 eV below the conduction-band bottom.", "That puts (+2/+1) 1.99 eV, (+1/0) 1.41 eV, (0/−1) 0.64 eV and (−1/−2) 0.01 eV below HSE06's conduction-band bottom.", "At a charge of +2, it has 4 N at 1.91 to 1.97 Å, where Al had 4 N at 1.87 to 1.96 Å. At a charge of +1, with one unpaired electron and 67% of the atoms' spin on one Ta, it has 4 N at 1.98 to 2.15 Å, where Al had 4 N at 1.87 to 1.96 Å. At a charge of 0, with two unpaired electrons and 52% of the atoms' spin on one Ta, it has 4 N at 2.00 to 2.14 Å, where Al had 4 N at 1.87 to 1.96 Å, and lies 0.3 Å off the site. At a charge of −1, with three unpaired electrons and 49% of the atoms' spin on one Ta, it has 4 N at 2.07 to 2.12 Å, where Al had 4 N at 1.87 to 1.96 Å. At a charge of −2, with two unpaired electrons and 51% of the atoms' spin on one Ta, it has 4 N at 1.93 to 2.28 Å, where Al had 4 N at 1.87 to 1.96 Å, and lies 0.4 Å off the site.", "The defect's own relaxation in DD-RSH-CAM gained 0.01 eV at +2, 0.01 eV at +1, 0.03 eV at 0, 0.02 eV at −1, 0.01 eV at −2, 0.01 eV at −3 and 0.02 eV at −4.", "At a charge of +1 the defect can capture a hole from the valence-band top, which frees 3.75 eV. The atoms then move, by 2.2 amu^½ Å in mass-weighted distance, and give 0.84 eV to phonons, so the emission peaks at 2.91 eV. Of that relaxation, 0.24 eV is the correction for the cell's size, mostly for the ions' polarisation beyond it. The motion and its forces are only those within the cell. By the forces that set off that motion, the phonons' mean energy is 83 meV, and so the Huang–Rhys factor is 10. That makes the band 0.62 eV wide at half its height in the cold, and 0.65 eV at 300 K. The two states' parabolas cross 2.5 eV up, which is the classical barrier to capture without light. Any error in DD-RSH-CAM's gap passes into these energies. Stiff modes rule the phonons' mean energy, so the Huang–Rhys factor is a lower bound. This isn't the light of a transition within Ta's own d or f shells, which wasn't calculated. This hybrid's light, as it's calculated here, wasn't checked against measurement.", "Where Ta has a partly filled d or f shell, its levels are less sure, since its starting structures and spins come from semilocal functionals, and a hybrid too can misplace such a shell. That near the conduction-band bottom, and at so high a charge, (−1/−2) may not lie in the gap at all, given the error of the correction for the cell's size."]}, "run_times": ["HSE06 single point, with a search for lower states, in our DFT code, 2 runs (64 atoms): 113 to 249 s each on 8 vCPUs (AMD EPYC, Intel Xeon).", "HSE06 relaxation, with a search for lower states, in our DFT code, 13 runs (64 atoms): 65 to 3,160 s each on 8 vCPUs (AMD EPYC, Intel Xeon).", "HSE06 band edges of the host in our DFT code (16 atoms): 15 s on 16 vCPUs (AMD EPYC).", "HSE06 relaxation of the host's own cell in our DFT code (16 atoms): 73 s on 8 vCPUs (Intel Xeon).", "HSE06 band edges of the host in our DFT code (16 atoms): 43 s on 8 vCPUs (AMD EPYC).", "DD-RSH-CAM single point, with a search for lower states, in our DFT code, 2 runs (64 atoms): 140 to 198 s each on 8 vCPUs (AMD EPYC, Intel Xeon).", "DD-RSH-CAM relaxation, with a search for lower states, in our DFT code, 13 runs (64 atoms): 95 to 2,458 s each on 8 vCPUs (AMD EPYC, Intel Xeon).", "DD-RSH-CAM band edges of the host in our DFT code (16 atoms): 23 s on 16 vCPUs (AMD EPYC).", "DD-RSH-CAM relaxation of the host's own cell in our DFT code (16 atoms): 127 s on 8 vCPUs (Intel Xeon).", "DD-RSH-CAM band edges of the host in our DFT code (16 atoms): 192 s on 8 vCPUs (Intel Xeon).", "HSE06 single point of a reference in our DFT code, 2 runs (1 atoms): 12 to 34 s each on 8 vCPUs (AMD EPYC).", "r²SCAN single point, with a search for lower states, in our DFT code, 6 runs (64 atoms): 20 to 594 s each on 8 vCPUs (AMD EPYC, Intel Xeon).", "r²SCAN single point of a reference in our DFT code, 2 runs (1 atoms): 3 to 5 s each on 8 vCPUs (AMD EPYC).", "G₀W₀ of the host in our DFT code (16 atoms): 19 s on 16 vCPUs (AMD EPYC).", "G₀W₀ of a doped supercell in our DFT code (64 atoms): 35 s on 16 vCPUs (AMD EPYC)."]}